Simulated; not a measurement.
{"material": "amorphous Hf₃₄Ti₂₇La₂₁Ba₁₈ oxide", "family": "amorphous high-κ oxides", "design": {"base": "Hf", "second": "La", "second_percent": 21, "third": "Ti", "third_percent": 27, "fourth": "Ba", "fourth_percent": 18, "nitrogen": 0}, "nominal_atomic_percent": {"Ba": 6.63, "Hf": 12.52, "La": 7.73, "O": 63.17, "Ti": 9.94}, "method": "One cell of this glass, which learned potentials quenched from the melt and DFT then relaxed. One cell's values scatter about the glass's. Springs kept the hot anions from pairing. So fast a quench leaves more disorder than a real glass has, and the composition may really crystallise or unmix. VASP then calculated the cells in r²SCAN+rVV10 at one k-point, without spin. A cell counts as relaxed if no force is over 0.15 eV/Å. A learned potential proposes how the ions follow a strain or a field, and directions in which it slides are pinned. That can leave one cell's modulus a fifth too high. The moduli are Voigt's averages, an upper bound. Neighbours are counted within 1.32 times the cation's usual distance to its three nearest anions, and their means are over the cations. The mean bond length averages each kind of bond's median. The formation energy is from the elements' crystals and molecules, whose runs had their own cutoff and k-meshes, with no correction. The electrons' responses are plain r²SCAN's. The spectrum is of independent electrons on a finer mesh, with the empty bands raised by HSE06's shift. Tauc's line is fitted where α is 30,000 to 200,000 per cm, and no gap is given where it ends well below the cells' lowest transitions. The index is at 633 nm, from ε∞ in a finite field, with that spectrum's dispersion.", "check_against_measurements": {"summary": "Against measurements on dense films and bulk glasses of oxides and oxynitrides, this method's mean error, and its root-mean-square error in a change, were: density 1% low and 5% (45 cases); Young's modulus 18% low and 21% (29 cases); index 1% high and 3% (34 cases); dielectric constant κ 3% low and 37% (76 cases); Tauc gap 13% low and 23% (31 cases, and 1 with no value). Over amorphous materials of all sorts, they were 1% high and 2% for 50 bond lengths, and 1% high and 13% for 53 coordination numbers. No formation energy or thermal conductivity was compared.", "properties": {"density": {"bar": "met", "least_change_taken_as_resolved": "12%"}, "Young's modulus": {"bar": "missed, with an error in a change of 21% (23% among films), against a bar of 11% and 64% for predicting no change", "least_change_taken_as_resolved": "26%"}, "refractive index": {"bar": "missed, with an error in a change of 4.1% among films, against a bar of 3.5% and 19% for predicting no change", "least_change_taken_as_resolved": "7%"}, "dielectric constant κ": {"bar": "missed, with an error in a change of 37% (45% among films), against a bar of 15% and 90% for predicting no change", "least_change_taken_as_resolved": "57%"}, "Tauc gap": {"bar": "missed, with an error in a change of 23%, against a bar of 9% and 39% for predicting no change", "least_change_taken_as_resolved": "26%"}, "mean bond length": {"bar": "missed, with an error in a change of 2.7% among films, against a bar of 2% and 22% for predicting no change", "least_change_taken_as_resolved": "4%"}, "mean coordination number": {"bar": "missed, with an error in a change of 13% (15% among films), against a bar of 10% and 69% for predicting no change", "least_change_taken_as_resolved": "17%"}}}, "atoms_in_the_cell": {"Ba": 7, "Hf": 13, "La": 8, "O": 65, "Ti": 10}, "density_g_per_cm3": 6.363, "youngs_modulus_gpa": 87.053, "mean_coordination": 6.211, "mean_bond_length_angstrom": 2.284, "formation_energy_ev_per_atom": -3.58, "bulk_modulus_gpa": 90.438, "shear_modulus_gpa": 32.493, "failures": [], "structure_from_the_learned_potential": {"cubic_cell_side_angstrom": 11.607, "positions_angstrom": {"Ba": [[1.226, 5.655, 4.029], [9.563, 3.599, 1.874], [4.916, 1.768, 6.726], [4.59, 11.206, 2.007], [10.926, 4.745, 6.865], [3.654, 9.372, 6.454], [5.971, 7.389, 0.168]], "Hf": [[7.705, 7.295, 7.339], [1.176, 1.393, 7.154], [3.098, 1.053, 10.149], [3.165, 2.427, 3.815], [7.444, 10.406, 6.272], [0.443, 6.331, 11.305], [0.033, 3.456, 10.112], [5.708, 3.984, 9.451], [7.075, 1.467, 3.803], [3.67, 7.919, 2.621], [6.382, 8.078, 4.331], [8.673, 2.281, 9.455], [0.333, 1.378, 3.881]], "La": [[0.039, 0.219, 0.303], [4.39, 5.698, 6.622], [9.383, 8.754, 10.21], [6.084, 10.635, 9.431], [9.568, 10.717, 3.212], [3.422, 4.219, 0.345], [10.952, 9.242, 6.179], [5.542, 4.769, 3.339]], "O": [[3.631, 4.168, 4.723], [4.276, 11.171, 10.854], [1.259, 3.127, 3.455], [9.486, 10.82, 0.8], [9.134, 1.28, 4.072], [9.255, 1.144, 7.946], [9.829, 3.915, 8.96], [10.094, 5.201, 3.796], [7.849, 9.253, 8.153], [10.31, 2.116, 10.823], [11.211, 1.809, 5.836], [10.394, 5.031, 11.189], [0.452, 6.333, 1.699], [6.767, 10.103, 4.447], [7.318, 0.916, 5.822], [2.046, 7.453, 10.546], [1.432, 9.273, 5.305], [7.056, 2.89, 8.179], [5.911, 7.776, 6.422], [0.78, 2.94, 8.321], [7.621, 0.838, 10.58], [11.553, 11.022, 4.381], [7.216, 3.206, 2.957], [6.658, 5.554, 8.055], [3.977, 6.07, 1.85], [0.255, 9.996, 2.062], [9.119, 6.746, 8.763], [8.337, 8.377, 5.642], [7.254, 9.808, 11.344], [10.913, 1.285, 2.219], [10.078, 8.141, 3.171], [10.854, 7.012, 5.534], [7.242, 0.259, 2.125], [10.844, 10.6, 10.003], [5.035, 5.265, 10.752], [8.347, 6.758, 11.211], [6.176, 4.129, 5.626], [1.506, 1.958, 10.909], [1.6, 8.136, 2.973], [5.706, 10.868, 7.235], [2.368, 6.794, 7.224], [7.684, 3.999, 10.473], [1.272, 4.495, 11.352], [4.339, 4.008, 8.036], [4.087, 3.072, 2.157], [2.359, 9.157, 8.743], [3.408, 9.792, 3.685], [2.335, 1.632, 5.605], [8.487, 5.789, 6.162], [5.603, 8.56, 2.504], [8.874, 3.177, 6.141], [5.038, 1.425, 4.085], [4.751, 8.749, 9.846], [0.515, 11.129, 7.524], [11.544, 8.528, 8.495], [0.437, 5.886, 9.192], [7.47, 6.579, 3.668], [2.059, 0.499, 3.143], [2.882, 0.82, 8.247], [4.506, 7.07, 4.369], [11.037, 8.095, 0.152], [3.486, 8.917, 0.78], [1.825, 10.82, 10.542], [9.347, 10.945, 5.898], [4.519, 2.488, 10.361]], "Ti": [[7.86, 11.359, 0.433], [1.473, 7.346, 8.682], [0.729, 10.203, 9.064], [1.561, 10.034, 3.668], [7.506, 4.219, 6.759], [9.276, 1.353, 6.1], [3.214, 9.253, 10.612], [9.368, 6.637, 4.454], [11.49, 8.143, 1.995], [8.883, 5.426, 10.146]]}}, "structure_relaxed_by_dft": {"cubic_cell_side_angstrom": 11.555, "positions_angstrom": {"Ba": [[1.24, 5.606, 3.931], [9.337, 3.862, 1.548], [4.957, 1.791, 6.713], [4.568, 11.222, 1.977], [10.962, 4.583, 6.638], [3.634, 9.434, 6.405], [5.923, 7.343, 0.261]], "Hf": [[7.775, 7.221, 7.292], [1.255, 1.288, 7.097], [3.106, 1.013, 10.131], [2.901, 2.336, 3.916], [7.39, 10.319, 6.322], [0.428, 6.348, 11.173], [0.082, 3.508, 9.941], [5.772, 3.894, 9.537], [7.084, 1.538, 3.771], [3.577, 7.896, 2.659], [6.301, 7.942, 4.358], [8.685, 2.242, 9.413], [11.386, 1.379, 3.739]], "La": [[0.062, 0.343, 0.381], [4.302, 5.665, 6.599], [9.329, 8.71, 10.148], [6.1, 10.59, 9.471], [9.061, 10.301, 3.366], [3.326, 4.172, 0.325], [11.005, 9.196, 6.121], [5.34, 4.596, 3.351]], "O": [[3.506, 4.108, 4.807], [4.282, 11.067, 10.863], [1.018, 3.044, 3.962], [9.494, 10.883, 1.054], [9.214, 1.204, 3.986], [9.097, 0.97, 7.922], [9.76, 3.879, 8.732], [10.081, 5.194, 3.672], [7.805, 9.188, 8.129], [10.336, 2.133, 10.632], [11.142, 1.59, 5.868], [10.326, 5.108, 10.894], [0.71, 6.439, 1.595], [6.687, 9.97, 4.499], [7.314, 0.837, 5.731], [2.047, 7.427, 10.451], [1.434, 9.877, 5.351], [7.035, 2.82, 8.15], [5.92, 7.605, 6.46], [0.851, 2.901, 8.166], [7.636, 0.839, 10.593], [11.186, 10.883, 3.915], [7.18, 3.256, 2.887], [7.003, 5.469, 8.265], [3.872, 6.01, 1.928], [0.649, 9.891, 1.758], [9.272, 6.819, 8.641], [8.321, 8.32, 5.575], [7.312, 9.781, 11.391], [10.89, 1.874, 1.929], [10.077, 8.103, 3.094], [10.848, 6.976, 5.472], [7.152, 0.232, 2.185], [10.778, 10.547, 10.095], [5.114, 5.158, 10.863], [8.208, 6.684, 10.992], [6.165, 4.18, 5.684], [1.563, 2.036, 10.804], [1.537, 8.142, 3.242], [5.688, 10.84, 7.275], [2.343, 6.927, 7.056], [7.743, 3.853, 10.477], [1.168, 4.485, 11.351], [4.416, 4.079, 8.113], [3.747, 3.013, 2.201], [2.364, 9.154, 8.717], [3.375, 9.84, 3.595], [2.588, 1.37, 5.682], [8.518, 5.715, 6.1], [5.535, 8.502, 2.559], [8.825, 3.07, 6.041], [5.076, 1.58, 4.03], [4.776, 8.693, 9.852], [0.421, 11.102, 7.632], [11.49, 8.488, 8.483], [0.601, 5.762, 9.051], [7.454, 6.54, 3.612], [1.812, 0.586, 3.097], [2.926, 0.751, 8.241], [4.409, 7.037, 4.409], [10.903, 8.006, 0.16], [3.459, 8.79, 0.79], [1.834, 10.808, 10.548], [9.303, 10.804, 5.881], [4.582, 2.403, 10.359]], "Ti": [[7.894, 11.352, 0.516], [1.48, 7.334, 8.584], [0.698, 10.157, 9.122], [1.54, 10.198, 3.558], [7.553, 4.155, 6.775], [9.249, 1.238, 6.129], [3.224, 9.219, 10.581], [9.351, 6.593, 4.384], [0.007, 8.174, 1.954], [8.761, 5.426, 9.857]]}}, "run_times": ["melt and quench on the learned potential PET-MAD-S 1.6 (with VASP's single points, to correct its pressure), 6 runs (98 to 103 atoms): 7,390 to 16,322 s each on 4 vCPUs (AMD EPYC).", "r²SCAN+rVV10 relaxation in VASP, 6 runs (98 to 103 atoms): 760 to 4,528 s each on 16 vCPUs (AMD EPYC, Intel Xeon).", "r²SCAN response to a field in VASP, 4 runs (98 to 103 atoms): 1,628 to 3,076 s each on 16 vCPUs (AMD EPYC, Intel Xeon).", "r²SCAN+rVV10 force constants in VASP, 4 runs (98 to 103 atoms): 680 to 1,403 s each on 16 vCPUs (AMD EPYC).", "r²SCAN+rVV10 elastic constants in VASP, 6 runs (98 to 103 atoms): 1,383 to 3,405 s each on 16 vCPUs (AMD EPYC, Intel Xeon).", "HSE06 levels in VASP, 4 runs (98 to 103 atoms): 306 to 598 s each on 16 vCPUs (AMD EPYC, Intel Xeon).", "r²SCAN optical spectrum in VASP, 4 runs (98 to 103 atoms): 1,056 to 1,752 s each on 16 vCPUs (AMD EPYC)."]}